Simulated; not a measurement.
{"formula": "Y6GeAs3S2", "space_group": "C2/m", "property": "electric field gradients and quadrupole couplings", "method": {"name": "r²SCAN", "program": "dft", "known_error": "In our tests on 74 crystals, 83 quadrupole couplings of various elements lay typically 10% from the measured ones, and within 25% four times in five, though small ones can be far off."}, "notes": ["The gradients are for atoms at rest. Vzz is the tensor's principal value of largest size. A coupling is the size of eQVzz/h, for the isotope's tabulated quadrupole moment Q (Stone, IAEA, INDC(NDS)-0833, 2021). A site's number counts its element's sites in the structure's order."], "caution": "Some of these results are doubtful; see the notes after them.", "values": {"sites": {"Y1": {"Vzz_1e21_V_per_m2": -6.53, "asymmetry": 0.05}, "Y2": {"Vzz_1e21_V_per_m2": 0.71, "asymmetry": 0.8}, "Y3": {"Vzz_1e21_V_per_m2": 6.11, "asymmetry": 0.01}, "Ge": {"Vzz_1e21_V_per_m2": -0.81, "asymmetry": 0.26, "isotope": "73Ge", "quadrupole_coupling_size_MHz": 3.84, "highest_NQR_line_MHz": 0.636}, "As1": {"Vzz_1e21_V_per_m2": -1.66, "asymmetry": 0.2, "Vzz_axis": "at 42° to its shortest bond (to Y)", "isotope": "75As", "quadrupole_coupling_size_MHz": 12.5, "highest_NQR_line_MHz": 6.28}, "As2": {"Vzz_1e21_V_per_m2": 0.9, "asymmetry": 0.82, "Vzz_axis": "at 55° to its shortest bond (to Y)", "isotope": "75As", "quadrupole_coupling_size_MHz": 6.74, "highest_NQR_line_MHz": 3.72}, "S": {"Vzz_1e21_V_per_m2": 0.83, "asymmetry": 0.79, "isotope": "33S", "quadrupole_coupling_size_MHz": 1.39, "highest_NQR_line_MHz": 0.761}}}, "structure": {"cell": {"a": 17.695, "b": 4.07, "c": 8.131, "beta": 103.25}, "sites": [["Y", "4i", 0.1652, 0, 0.0807], ["Y", "4i", 0.1659, 0, 0.5847], ["Y", "4i", 0.4997, 0, 0.7522], ["Ge", "2a", 0, 0, 0], ["As", "2c", 0, 0, 0.5], ["As", "4i", 0.3314, 0, 0.169], ["S", "4i", 0.3309, 0, 0.6617]], "relaxed_in": "r²SCAN", "starting_structure": "a calculated one from the Alexandria database"}, "ground_state": {"method": "r²SCAN", "program": "dft", "energy_above_hull_meV_per_atom": 16, "magnetic_order": "none"}, "notes_on_the_results": {"notes": ["At As1, a coarser mesh of k-points changes the gradient by 6%.", "By Löwdin's projections, As1's p orbital along the axis of Vzz holds 1.36 electrons, and the two across it 1.35 each on average; As2's p orbital along the axis of Vzz holds 1.36 electrons, and the two across it 1.36 each on average. These counts move charge from anions to cations, so they compare only between sites with like neighbours, and to about 0.03 electron. In our tests an imbalance of under 0.2 electron followed the gradient poorly.", "At Y1, Y2, Y3, Ge and S, a coarser mesh of k-points may change the gradient by up to a quarter, or by 0.04 × 10²¹ V/m² where it is small.", "Where the asymmetry is near 1, Vzz's sign and axis say little."]}, "run_times": {"this_property": ["r²SCAN single point with electric field gradients, 2 runs (12 atoms): 7 s (288 k-points) and 22 s (756 k-points) on 16 vCPUs (AMD EPYC).", "r²SCAN single point (12 atoms, 288 k-points): 16 s on 16 vCPUs (AMD EPYC).", "Together these used 12 vCPU-minutes."]}}